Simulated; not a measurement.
{"formula": "AgBSe2", "space_group": "C2/c", "property": "large polarons", "method": {"name": "r²SCAN+rVV10, by Fröhlich's model and Feynman's solution of it, from the band masses, the Born charges and the vibrations at Γ, with the response to a field in r²SCAN", "program": "dft", "known_error": "In our tests on six simple semiconductors and halides, the electrons' coupling lay within 20% of the value that follows from measurements in five (listed by Devreese, arXiv:cond-mat/0004497) and was half of it in CuCl (whose measured phonon we took from memory), and holes, edges of d or f bands and compounds of Pb, Bi or Po weren't tested."}, "notes": ["Spin–orbit coupling is left out. Where an edge is made of the levels of Se, other than s levels, it can change that carrier's mass severalfold, and the other values change with the mass.", "Masses are in electron masses, at the polar phonons' energy from each band edge, and α is the Fröhlich coupling. The model leaves out short-range forces, which can trap a carrier whatever its α.", "Here k is in the reciprocal vectors of the cell that is given.", "The remaining notes are on the crystal's structure and ground state.", "r²SCAN+rVV10 puts Cu's and Ag's filled d levels too high, so such a compound's gap is typically 0.6 to 1.1 eV too narrow, and can close."], "caution": "Some of these results are doubtful; see the notes after them.", "structure": {"cell": {"a": 8.264, "b": 8.425, "c": 5.49, "beta": 124.55}, "sites": [["Ag", "4e", 0, 0.0447, 0.25], ["B", "4e", 0, 0.492, 0.25], ["Se", "8f", 0.16, 0.3693, 0.6454]], "relaxed_in": "r²SCAN+rVV10", "starting_structure": "a calculated one from the Alexandria database"}, "values": {"electron_frohlich_coupling": null, "electron_polaron_binding_meV": null, "electron_polaron_mass_m_e": null, "hole_frohlich_coupling": null, "hole_polaron_binding_meV": null, "hole_polaron_mass_m_e": null, "mean_longitudinal_polar_phonon_meV": null}, "ground_state": {"method": "r²SCAN+rVV10", "program": "dft", "energy_above_hull_meV_per_atom": 86, "magnetic_order": "none"}, "notes_on_the_results": {"notes": ["A vibration at Γ is imaginary, at 49i cm⁻¹, so the crystal would distort. That vibration's kinetic energy is 61% Ag and 37% Se.", "ε∞ is 7.73. What follows is for the undistorted crystal, and leaves out any vibration that stays imaginary with the long wave's own field. By the others, 1/ε∞ − 1/ε₀, as a mean over directions, is 0.0531. The longitudinal polar modes that screen most lie between 5 and 74 meV. One mean stands for them only roughly. Of all this, only ε∞ counts as a value.", "Electrons, at a point near k = (0.27, 1, −0.27): the conductivity mass is 0.60, and α uses ⟨√m⟩² = 0.62. Summed over the polar modes, α is 1.68, and with a mean phonon of 11 meV the length √(ħ/2mω) is 23.7 Å. The polaron is bound by 18.8 meV, and its mass is 0.82. None of these numbers for the electrons counts as a value, since the crystal would distort, and since in r²SCAN+rVV10 another valley at a point near k = (0.15, 0, −0.55), or a flat stretch of the band, lies within 0.05 eV of their edge, and the model leaves that out.", "Holes, at a point near k = (0.5, 0, 0.13): the conductivity mass is 0.62, and α uses ⟨√m⟩² = 0.70. Summed over the polar modes, α is 1.93, and with a mean phonon of 11 meV the length √(ħ/2mω) is 22.8 Å. The polaron is bound by 20.8 meV, and its mass is 0.91. By direction and band, the masses run from about 0.36 to 2.0 or more, so one mass stands for them only roughly. None of these numbers for the holes counts as a value, since the crystal would distort.", "With so narrow a calculated gap, ε∞ and a light band's mass can be far off, and the polarons' values with them.", "The remaining notes are on the crystal's structure and ground state.", "The crystal's relaxation moved far from the starting structure.", "Another structure of this formula, one built by analogy with a form of CuBSe₂, in space group I-42d, lies 41 meV per atom below the crystal."]}, "run_times": {"this_property": ["r²SCAN+rVV10 finite-difference Γ-point phonons with their ground state (8 atoms, 100 k-points): 41 s on 16 vCPUs (AMD EPYC).", "r²SCAN DFPT permittivity and Born charges with their ground state (8 atoms, 100 k-points, further k-points of its own for the field's response): 27 s on 16 vCPUs (AMD EPYC).", "r²SCAN+rVV10 single point with band energies, 2 runs (8 atoms, 60 k-points): 10 s (bands at 196 k-points) and 11 s (bands at 197 k-points) on 16 vCPUs (AMD EPYC).", "r²SCAN+rVV10 single point with band energies, 4 runs (8 atoms, 60 k-points): from 6 s (bands at 1 k-point) to 7 s (bands at 15 k-points) on 4 vCPUs (AMD EPYC), summing to 25 s.", "Together these used 25 vCPU-minutes."]}}